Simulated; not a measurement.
{"formula": "Li2CdHfF8", "space_group": "I-4", "property": "relaxed structure and formation energy", "method": {"name": "r²SCAN", "program": "dft", "known_error": "On oxides and halides in our tests, it missed measured formation enthalpies by 0.07 eV per atom and volumes by 1% on average. Its competing phases and elements may have used any of our builds. Put on one zero, their energies agreed within 0.13 meV per atom in nine of ten, but about one magnetic run in fifty ended in another state."}, "notes": ["A learned potential took the relaxation's first steps, and DFT finished it. No distortion of lower symmetry was looked for, except any that an order of spins or orbitals brings, so the crystal may be unstable against one.", "The values with spin–orbit coupling rest on a further run, with no atom moved. All the others leave it out.", "The hull is built from a list of measured and predicted phases of these elements, in the same method. Most of those were relaxed by a learned potential and then loosely by DFT, which in a few left the potential's cell as it was.", "In our tests the cohesive energies of 22 transition metals missed by 0.4 eV per atom on average, and a compound carries its elements' errors in proportion.", "A label such as Li1 counts that element's sites, in the structure's order.", "The formation energy is relative to bcc Li, hcp Cd, hcp Hf and F₂ molecules.", "Our list of phases has no other structure of this formula, so none was compared.", "The gap of a halide in r²SCAN is typically 25 to 35% too narrow, by our tests."], "structure": {"cell": {"a": 5.076, "c": 10.473}, "sites": [["Li", "2a", 0, 0, 0], ["Li", "2c", 0, 0.5, 0.25], ["Cd", "2b", 0, 0, 0.5], ["Hf", "2d", 0, 0.5, 0.75], ["F", "8g", 0.1503, 0.2881, 0.9117], ["F", "8g", 0.1859, 0.784, 0.3205]], "relaxed_in": "r²SCAN", "before_relaxation": {"source": "a calculated one, made by putting other elements into a structure from the Materials Project or the Crystallography Open Database and relaxing it with the learned potential PET-OMat", "space_group": "I-4", "cell": {"a": 5.15, "c": 10.627}, "sites": [["Li", "2a", 0, 0, 0], ["Li", "2c", 0, 0.5, 0.25], ["Cd", "2b", 0, 0, 0.5], ["Hf", "2d", 0, 0.5, 0.75], ["F", "8g", 0.1511, 0.2901, 0.9109], ["F", "8g", 0.1921, 0.7824, 0.3195]]}}, "values": {"formation_energy_eV_per_atom": -3.419, "energy_above_hull_meV_per_atom": 0, "cohesive_energy_eV_per_atom": 4.89, "band_gap_eV": 6.71, "gap_is_direct": false, "least_direct_gap_eV": 6.88, "density_g_per_cm3": 5.62, "volume_Å3_per_atom": 11.24, "magnetic_order": "none", "formation_energy_with_spin_orbit_eV_per_atom": -3.416, "band_gap_with_spin_orbit_eV": 6.7, "least_direct_gap_with_spin_orbit_eV": 6.87, "dimensions_of_bonding": 3, "is_polar": false, "nearest_neighbours_Å": {"Li–F": 1.87, "Hf–F": 2.07, "Cd–F": 2.27}, "neighbours": {"Li1": "4 F at 1.89 Å [LiF₄ tetrahedron, angles 104 to 121°]", "Li2": "4 F at 1.87 Å [LiF₄, with angles of 99 and 134°]", "Cd": "8 F (4 at 2.27 and 4 at 2.37 Å) [CdF₈ triangular dodecahedron]", "Hf": "8 F (4 at 2.07 and 4 at 2.15 Å) [HfF₈ triangular dodecahedron]", "F1": "1 Li at 1.89 Å, 1 Hf at 2.15 Å and 1 Cd at 2.27 Å", "F2": "1 Li at 1.87 Å, 1 Hf at 2.07 Å and 1 Cd at 2.37 Å"}, "shortest_distances_of_other_pairs_Å": {"Li–Cd": 3.59, "Li–Hf": 3.59, "Li–Li": 3.65, "Cd–Hf": 3.65}, "lowest_mixture_of_other_formulas": [{"formula": "Li2HfF6", "space_group": "P-31m", "share_of_atoms": 0.75, "formation_energy_eV_per_atom": -3.712}, {"formula": "CdF2", "space_group": "Fm-3m", "share_of_atoms": 0.25, "formation_energy_eV_per_atom": -2.495, "structure_is_from": "the Materials Project"}], "energy_above_that_mixture_meV_per_atom": -11}, "notes_on_the_results": {"notes": ["Through its 4 F, each Li shares corners with 4 Cd and 4 Hf. Through its 8 F, Cd shares edges with 4 Hf, and corners with 8 Li. Through its 8 F, Hf shares edges with 4 Cd, and corners with 8 Li.", "The relaxed crystal is itself among the listed phases, one built by analogy with a form of Li₂CaHfF₈.", "No moments survive from a start with parallel spins.", "The band gap is indirect, from a point near k = (0.43, 0.3, 0.46) to Γ. The least direct gap lies at Γ. Here k is in the reciprocal axes of the conventional cell."]}, "run_times": {"relaxation_and_ground_state": ["The learned potential PET-MAD, first guess at the structure, which DFT may not use (12 atoms): 9 s on 4 vCPUs (Intel Xeon).", "r²SCAN single point, 3 runs (12 atoms): from 15 s (4×4×4 k-mesh) to 23 s (75 k-points, spin-polarised) on 4 vCPUs (Intel Xeon), summing to 56 s.", "r²SCAN relaxation (12 atoms, 75 k-points, 5 steps): 24 s on 4 vCPUs (Intel Xeon).", "r²SCAN single point with band energies, 2 runs (12 atoms, 75 k-points): 13 s (bands at 28 k-points) and 20 s (bands at 81 k-points) on 4 vCPUs (Intel Xeon).", "r²SCAN+SOC single point with band energies (12 atoms, 4×4×4 k-mesh, bands at 11 k-points): 13 s on 16 vCPUs (Intel Xeon).", "Together these used 12 vCPU-minutes."]}}